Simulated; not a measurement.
{"formula": "CsB3H8", "space_group": "Cmcm", "property": "phonon spectrum", "method": {"name": "harmonic phonons by finite displacements in r²SCAN", "program": "The DFT code for the forces and phonopy 4.13 for the interpolation, with our own scripts for the force constants and sums", "known_error": "In our tests of r²SCAN on insulators without moments, the highest optical frequency at Γ, without any longitudinal shift, was typically 1.3% from the measured one (91 crystals) and the entropy at 298 K 1.2% (62), with nine in ten within about 6 and 4%, but one soft polar mode was 30% too low."}, "notes": ["The force constants are from frozen waves at 10 distinct wavevectors, on a superlattice that is at least 14 Å across.", "The LO–TO splitting is from Born charges and ε∞ found by perturbation theory with r²SCAN.", "The optical frequencies at Γ are without the shift of the longitudinal modes.", "The sums over the modes are given whether or not the crystal survives to each temperature, and leave out anharmonicity and thermal expansion.", "An instability between the calculated wavevectors could be missed, as could a weak one to a uniform strain.", "The Debye temperature is that of a Debye spectrum with the same mean frequency, and can lie far from the usual one, which rests on the sound waves.", "The dispersion's lines are in the reciprocal axes of the conventional cell, and run from Γ up to the wave that doubles the primitive cell. A point with * is interpolated, which is least sure for the lowest branches, and can make a real mode imaginary. At ζ = 0 the longitudinal modes have their shift for that direction.", "Wavevectors q are in the reciprocal axes of the conventional cell.", "The remaining notes are on the crystal's structure and ground state.", "The crystal's relaxation began in space group Ama2 with 24 atoms in the primitive cell, and ended within 0.03 Å of the higher symmetry of space group Cmcm.", "The gap in r²SCAN is typically 20 to 30% too narrow, by our tests."], "caution": "Some of these results are doubtful; see the notes after them.", "values": {"has_imaginary_modes": null, "highest_frequency_cm-1": 2567, "optical_frequencies_at_gamma_cm-1": [28, 33, 47, 80, 87, 91, 106, 110, 114, 134, 144, 147, 160, 203, 217, 219, 242, 452, 455, 581, 582, 588, 605, 733, 739, 745, 745, 820, 820, 820, 824, 847, 848, 916, 916, 980, 981, 1017, 1025, 1036, 1037, 1121, 1124, 1187, 1193, 1201, 1201, 1228, 1228, 1255, 1258, 1404, 1404, 2204, 2205, 2231, 2232, 2450, 2458, 2458, 2463, 2500, 2505, 2507, 2510, 2511, 2511, 2555, 2556], "highest_longitudinal_frequency_at_gamma_cm-1": 2567, "frequencies_at_zone_boundary_cm-1": {"q = (0, 0, 1/2)": [21, 21, 21, 21, 55, 55, 91, 91, 93, 93, 112, 112, 145, 145, 156, 156, 206, 206, 234, 234, 453, 453, 581, 581, 608, 608, 736, 736, 745, 745, 820, 820, 823, 823, 847, 847, 916, 916, 981, 981, 1025, 1025, 1037, 1037, 1123, 1123, 1193, 1193, 1201, 1201, 1228, 1228, 1259, 1259, 1404, 1404, 2205, 2205, 2232, 2232, 2456, 2456, 2461, 2461, 2501, 2501, 2510, 2510, 2510, 2510, 2555, 2555], "q = (1/2, 1/2, 0)": [22, 35, 46, 47, 61, 61, 69, 82, 90, 105, 122, 122, 129, 134, 141, 151, 206, 208, 232, 232, 458, 459, 582, 582, 594, 598, 736, 736, 745, 746, 820, 820, 822, 822, 846, 847, 914, 916, 983, 984, 1021, 1023, 1035, 1037, 1121, 1123, 1189, 1190, 1204, 1205, 1228, 1228, 1255, 1256, 1403, 1404, 2204, 2205, 2233, 2234, 2452, 2455, 2463, 2464, 2502, 2505, 2506, 2510, 2515, 2515, 2557, 2562], "q = (1, 0, 0)": [26, 27, 39, 44, 50, 57, 70, 72, 96, 105, 111, 123, 124, 124, 126, 151, 199, 215, 216, 248, 452, 458, 583, 584, 595, 596, 733, 738, 744, 746, 820, 821, 821, 822, 846, 846, 912, 913, 985, 987, 1023, 1024, 1033, 1036, 1118, 1124, 1187, 1190, 1206, 1208, 1227, 1229, 1254, 1255, 1402, 1405, 2204, 2205, 2233, 2235, 2452, 2455, 2465, 2467, 2497, 2499, 2511, 2512, 2512, 2513, 2557, 2560], "q = (1, 0, 1/2)": [41, 41, 46, 46, 53, 53, 67, 67, 105, 105, 114, 114, 121, 121, 144, 144, 202, 202, 237, 237, 455, 455, 584, 584, 597, 597, 735, 735, 745, 745, 820, 820, 822, 822, 846, 846, 912, 912, 986, 986, 1024, 1024, 1035, 1035, 1121, 1121, 1189, 1189, 1207, 1207, 1228, 1228, 1255, 1255, 1403, 1403, 2205, 2205, 2234, 2234, 2454, 2454, 2466, 2466, 2498, 2498, 2511, 2511, 2513, 2513, 2558, 2558], "q = (1/2, 1/2, 1/2)": [46, 46, 48, 48, 62, 62, 72, 72, 93, 93, 117, 117, 133, 133, 153, 153, 208, 208, 232, 232, 458, 458, 582, 582, 598, 598, 735, 735, 746, 746, 820, 820, 822, 822, 846, 846, 914, 914, 983, 983, 1023, 1023, 1036, 1036, 1122, 1122, 1190, 1190, 1204, 1204, 1228, 1228, 1256, 1256, 1403, 1403, 2205, 2205, 2233, 2233, 2454, 2454, 2463, 2463, 2503, 2503, 2509, 2509, 2514, 2514, 2559, 2559]}, "dispersion_cm-1": {"(ζ, 0, 0)": {"ζ = 0": [0, 0, 0, 28, 33, 47, 87, 91, 106, 110, 114, 118, 134, 144, 147, 160, 204, 217, 219, 242, 455, 461, 581, 581, 588, 605, 733, 739, 745, 748, 820, 820, 820, 824, 847, 848, 916, 916, 980, 981, 1017, 1025, 1036, 1037, 1121, 1124, 1187, 1193, 1201, 1201, 1228, 1228, 1255, 1258, 1404, 1404, 2204, 2205, 2231, 2232, 2450, 2458, 2458, 2463, 2500, 2507, 2510, 2511, 2511, 2519, 2555, 2567], "ζ = 1/2": [23, 34, 37, 46, 52, 54, 79, 80, 103, 111, 119, 124, 127, 128, 137, 144, 205, 209, 231, 234, 457, 461, 582, 583, 592, 600, 735, 736, 745, 747, 820, 820, 821, 823, 846, 846, 914, 914, 983, 984, 1020, 1024, 1035, 1037, 1121, 1123, 1189, 1190, 1203, 1205, 1228, 1229, 1255, 1257, 1403, 1404, 2205, 2205, 2232, 2233, 2452, 2455, 2461, 2465, 2502, 2505, 2507, 2510, 2514, 2516, 2557, 2564], "ζ = 1": [26, 27, 39, 44, 50, 57, 70, 72, 96, 105, 111, 123, 124, 124, 126, 151, 199, 215, 216, 248, 452, 458, 583, 584, 595, 596, 733, 738, 744, 746, 820, 821, 821, 822, 846, 846, 912, 913, 985, 987, 1023, 1024, 1033, 1036, 1118, 1124, 1187, 1190, 1206, 1208, 1227, 1229, 1254, 1255, 1402, 1405, 2204, 2205, 2233, 2235, 2452, 2455, 2465, 2467, 2497, 2499, 2511, 2512, 2512, 2513, 2557, 2560]}, "(0, ζ, 0)": {"ζ = 0": [0, 0, 0, 28, 33, 47, 80, 87, 91, 106, 114, 134, 140, 144, 147, 160, 203, 217, 219, 242, 452, 455, 581, 582, 588, 605, 733, 739, 745, 745, 820, 820, 820, 824, 847, 849, 916, 916, 980, 981, 1017, 1025, 1036, 1037, 1121, 1124, 1187, 1193, 1201, 1209, 1228, 1228, 1255, 1258, 1404, 1404, 2204, 2205, 2231, 2236, 2450, 2458, 2463, 2469, 2500, 2505, 2507, 2510, 2511, 2515, 2555, 2556], "ζ = 1/2": [18, 29, 37, 40, 56, 59, 75, 88, 88, 116, 118, 126, 128, 129, 129, 155, 201, 217, 217, 245, 452, 456, 582, 583, 591, 601, 733, 738, 744, 746, 820, 821, 821, 823, 846, 848, 914, 915, 983, 984, 1020, 1024, 1035, 1037, 1119, 1124, 1187, 1192, 1204, 1209, 1228, 1229, 1255, 1256, 1403, 1404, 2204, 2205, 2233, 2236, 2451, 2457, 2464, 2468, 2498, 2502, 2510, 2510, 2512, 2514, 2556, 2558], "ζ = 1": [26, 27, 39, 44, 50, 57, 70, 72, 96, 105, 111, 123, 124, 124, 126, 151, 199, 215, 216, 248, 452, 458, 583, 584, 595, 596, 733, 738, 744, 746, 820, 821, 821, 822, 846, 846, 912, 913, 985, 987, 1023, 1024, 1033, 1036, 1118, 1124, 1187, 1190, 1206, 1208, 1227, 1229, 1254, 1255, 1402, 1405, 2204, 2205, 2233, 2235, 2452, 2455, 2465, 2467, 2497, 2499, 2511, 2512, 2512, 2513, 2557, 2560]}, "(0, 0, ζ)": {"ζ = 0": [0, 0, 0, 28, 33, 47, 80, 87, 103, 106, 110, 114, 144, 147, 153, 160, 203, 217, 219, 242, 452, 455, 581, 581, 605, 610, 733, 739, 745, 745, 820, 820, 822, 824, 847, 848, 916, 916, 980, 981, 1025, 1025, 1036, 1037, 1121, 1124, 1193, 1193, 1201, 1201, 1228, 1228, 1258, 1259, 1404, 1404, 2205, 2206, 2231, 2232, 2456, 2458, 2458, 2463, 2500, 2505, 2507, 2510, 2511, 2511, 2555, 2556], "ζ = 1/4*": [10, 12, 26, 28, 34, 55, 84, 86, 100, 103, 111, 113, 144, 146, 154, 159, 204, 211, 226, 240, 452, 454, 581, 581, 606, 610, 734, 738, 745, 745, 820, 820, 822, 823, 847, 848, 916, 916, 981, 981, 1025, 1025, 1036, 1037, 1122, 1124, 1193, 1193, 1201, 1201, 1228, 1228, 1258, 1259, 1403, 1404, 2205, 2205, 2231, 2232, 2456, 2457, 2460, 2462, 2500, 2503, 2508, 2510, 2511, 2511, 2555, 2555], "ζ = 1/2": [21, 21, 21, 21, 55, 55, 91, 91, 93, 93, 112, 112, 145, 145, 156, 156, 206, 206, 234, 234, 453, 453, 581, 581, 608, 608, 736, 736, 745, 745, 820, 820, 823, 823, 847, 847, 916, 916, 981, 981, 1025, 1025, 1037, 1037, 1123, 1123, 1193, 1193, 1201, 1201, 1228, 1228, 1259, 1259, 1404, 1404, 2205, 2205, 2232, 2232, 2456, 2456, 2461, 2461, 2501, 2501, 2510, 2510, 2510, 2510, 2555, 2555]}}, "density_of_states": {"bin_width_cm-1": 200, "percent_of_modes": [22, 6, 8, 6, 14, 11, 8, 3, 0, 0, 0, 6, 17]}, "mean_frequency_cm-1": 1043, "mean_frequency_by_element_cm-1": {"Cs": 50, "B": 594, "H": 1336}, "debye_temperature_of_the_mean_frequency_K": 2001, "widest_gap_cm-1": 799, "branch_groups": [{"branches": 16, "range_cm-1": [0, 160], "kinetic_energy_percent": {"B": 43, "Cs": 37, "H": 20}}, {"branches": 4, "range_cm-1": [199, 248], "kinetic_energy_percent": {"H": 63, "B": 37}}, {"branches": 2, "range_cm-1": [452, 461], "kinetic_energy_percent": {"H": 93}}, {"branches": 4, "range_cm-1": [581, 610], "kinetic_energy_percent": {"B": 74, "H": 26}}, {"branches": 4, "range_cm-1": [733, 748], "kinetic_energy_percent": {"H": 89, "B": 11}}, {"branches": 4, "range_cm-1": [819, 824], "kinetic_energy_percent": {"H": 63, "B": 37}}, {"branches": 2, "range_cm-1": [846, 849], "kinetic_energy_percent": {"B": 73, "H": 27}}, {"branches": 2, "range_cm-1": [912, 916], "kinetic_energy_percent": {"H": 69, "B": 31}}, {"branches": 2, "range_cm-1": [980, 987], "kinetic_energy_percent": {"H": 95}}, {"branches": 2, "range_cm-1": [1017, 1025], "kinetic_energy_percent": {"H": 84, "B": 16}}, {"branches": 2, "range_cm-1": [1033, 1037], "kinetic_energy_percent": {"H": 95}}, {"branches": 2, "range_cm-1": [1118, 1124], "kinetic_energy_percent": {"H": 100}}, {"branches": 2, "range_cm-1": [1187, 1193], "kinetic_energy_percent": {"H": 88, "B": 12}}, {"branches": 2, "range_cm-1": [1201, 1209], "kinetic_energy_percent": {"H": 89, "B": 11}}, {"branches": 2, "range_cm-1": [1227, 1229], "kinetic_energy_percent": {"H": 88, "B": 12}}, {"branches": 2, "range_cm-1": [1254, 1259], "kinetic_energy_percent": {"H": 97}}, {"branches": 2, "range_cm-1": [1402, 1405], "kinetic_energy_percent": {"H": 98}}, {"branches": 2, "range_cm-1": [2204, 2206], "kinetic_energy_percent": {"H": 94}}, {"branches": 2, "range_cm-1": [2231, 2236], "kinetic_energy_percent": {"H": 94}}, {"branches": 4, "range_cm-1": [2450, 2469], "kinetic_energy_percent": {"H": 95}}, {"branches": 6, "range_cm-1": [2497, 2519], "kinetic_energy_percent": {"H": 91}}, {"branches": 2, "range_cm-1": [2555, 2567], "kinetic_energy_percent": {"H": 89, "B": 11}}], "zero_point_energy_meV_per_atom": 194.0, "vibrational_free_energy_meV_per_atom": {"50 K": 193, "100 K": 191, "200 K": 183, "298 K": 171, "600 K": 114, "1000 K": 0}, "vibrational_entropy_J_per_K_mol_atoms": {"50 K": 2.5, "100 K": 5.6, "200 K": 10.1, "298 K": 13.6, "600 K": 22.6, "1000 K": 31.7}, "isochoric_heat_capacity_J_per_K_mol_atoms": {"50 K": 3.5, "100 K": 5.5, "200 K": 7.7, "298 K": 10.0, "600 K": 15.7, "1000 K": 19.7}, "isochoric_specific_heat_at_298_K_J_per_g_K": 0.693, "mean_on_site_force_constant_N_per_m": {"Cs": 24, "B": 460, "H": 144}, "rms_displacement_along_one_axis_at_298_K_Å": null, "rms_displacement_along_one_axis_at_0_K_Å": null, "rms_displacement_by_axis_at_298_K_Å": null}, "structure": {"cell": {"a": 7.37, "b": 8.6, "c": 8.83}, "sites": [["Cs", "4c", 0, 0.1777, 0.25], ["B", "4c", 0, 0.6008, 0.25], ["B", "8f", 0, 0.2217, 0.6479], ["H", "8f", 0, 0.3552, 0.5888], ["H", "8g", 0.1366, 0.5244, 0.25], ["H", "16h", 0.1385, 0.1639, 0.6013]], "relaxed_in": "r²SCAN", "starting_structure": "a measured one from the Crystallography Open Database"}, "ground_state": {"method": "r²SCAN", "program": "dft", "energy_above_hull_meV_per_atom": 41, "magnetic_order": "none"}, "notes_on_the_results": {"notes": ["The mode of 22 cm⁻¹ at q = (1/2, 1/2, 0) is within the calculation's noise of zero, and so might be imaginary.", "The zone's boundary is listed only where a wave doubles the cell. The softest mode there has 83% of its kinetic energy on Cs and 14% on B.", "A mode at Γ or on the zone's boundary is too soft, beside the calculation's noise, to be sure of its frequency or that it's real, so the displacements are unsettled and may be far off, and the sums at 50 to 200 K are less sure than the rest."]}, "run_times": {"this_property": ["r²SCAN single point, 23 runs (24 atoms, 32 k-points): 10 to 18 s each on 4 vCPUs (AMD EPYC), summing to 5.1 min.", "r²SCAN single point, 113 runs: from 6 s (48 atoms, 16 k-points) to 29 s (96 atoms, 8 k-points) on 16 vCPUs, summing to 19 min.", "r²SCAN DFPT permittivity and Born charges with their ground state (24 atoms, 32 k-points, further k-points of its own for the field's response): 10 s on 16 vCPUs (AMD EPYC).", "phonopy, phonon spectrum and thermal properties from given force constants (24 atoms): 5 s on 4 vCPUs (AMD EPYC).", "phonopy, phonon density of states from given force constants (24 atoms): 2 s on 4 vCPUs (AMD EPYC).", "phonopy, phonon dispersion from given force constants (24 atoms): 2 s on 4 vCPUs (AMD EPYC).", "Together these used 5.6 vCPU-hours."]}}